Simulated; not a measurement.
{"formula": "MgCd2Te3", "space_group": "Cc", "property": "point defect", "of": {"defect": "Cd on Mg's site"}, "method": {"name": "r²SCAN+rVV10 supercell at one k-point, searched from several starting structures in PBEsol, corrected for its size, and set against HSE06's band edges", "program": "VASP 6.6.1, with our DFT code for the band edges and the permittivity, and pydefect 0.10.1 for the correction", "known_error": "This sort of defect wasn't checked systematically, but donors' levels deeper than 0.1 eV were 0.4 eV from measured ones on average, and anion vacancies' 0.6 eV; formation energies were 0.5 eV off for Schottky and Frenkel pairs, nearly all in halides, and a like calculation of neutral oxygen vacancies was 0.8 eV off."}, "notes": ["Charges from +2 to −2 were calculated, in a supercell of 48 atoms whose images lie 12.1 Å apart. There, at one mean-value k-point, away from Γ, VASP relaxed 16 defect structures with PBEsol, and then, with r²SCAN+rVV10, the best at each charge that the defect held. A relaxation stops, often at its first step in the second functional, once it is predicted to gain under 4 meV more in the first or 8 meV in the second, and that gain is counted. One that runs out of steps may have up to 50 meV left. The size correction (after Kumagai and Oba) uses a static permittivity of 9.1 to 9.2 by axis.", "An electron that might trap itself beside it wasn't sought. Only the nearest neighbours are listed, so longer bonds may be left out.", "The remaining notes are on the crystal's structure and ground state.", "The gap in r²SCAN+rVV10 is typically 20 to 30% too narrow, by our tests.", "With spin–orbit coupling a gap in r²SCAN+rVV10 is usually too narrow, so it needn't be nearer the real one than the gap without."], "structure": {"cell": {"a": 7.946, "b": 13.766, "c": 7.953, "beta": 109.47}, "sites": [["Mg", "4a", 0, 0.0829, 0], ["Cd", "4a", 0.0007, 0.2493, 0.5018], ["Cd", "4a", 0.0013, 0.4166, 0.0012], ["Te", "4a", 0.3715, 0.0836, 0.1244], ["Te", "4a", 0.3776, 0.2522, 0.6251], ["Te", "4a", 0.3784, 0.4189, 0.1291]], "relaxed_in": "r²SCAN+rVV10", "starting_structure": "a calculated one from the Alexandria database"}, "values": {"host_band_gap_eV": 2.15, "stable_charges": [0], "transition_levels": [], "formation_energy_with_fermi_level_at_valence_band_top_eV": {"+2": 0.85, "0": -0.02}, "formation_energy_with_fermi_level_in_mid_gap_eV": -0.02, "growth_for_these_energies": {"favours_the_defect": "most", "chemical_potentials_from_elements_at_0_K_eV": {"Cd": 0.0, "Mg": -1.02}, "in_equilibrium_with": ["solid CdTe from the Materials Project", "solid MgTe from the Materials Project"]}}, "ground_state": {"method": "r²SCAN+rVV10", "program": "our DFT code", "energy_above_hull_meV_per_atom": 2, "magnetic_order": "none"}, "notes_on_the_results": {"notes": ["Aligned by the mean electrostatic potential, HSE06's valence-band top lies 0.24 eV below r²SCAN+rVV10's, and its conduction-band bottom 0.13 eV above r²SCAN+rVV10's, whose gap is 1.78 eV with the supercell's settings. These values leave out spin–orbit coupling, which narrows the ground state's gap by 0.26 eV. Unless it is said below, a deep level stays put while those edges move, so its depth changes by that edge's shift.", "The defect is neutral at every Fermi level, with no level in the gap. No positive state was found to be stable in the gap (though the crossing (+2/0) lies only 0.43 eV inside the valence band).", "At a charge of 0, it has 4 Te at 2.83 Å, where Mg had 4 Te at 2.78 Å.", "These energies put the crystal 2 meV per atom above its competing phases of other formulas, which is within the functional's error, so it is taken as level with them, which narrows the chemical potentials' range or fixes them.", "When neutral it costs about nothing, so it mixes freely with the host."]}, "run_times": {"this_property": ["Our DFT code, r²SCAN single point, 2 runs (12 atoms): 16 s (3×3×3 k-mesh) and 43 s (96 k-points) on 4 vCPUs (Intel Xeon 6975P-C).", "Our DFT code, r²SCAN single point with band energies, 3 runs (12 atoms): from 18 s (3×3×3 k-mesh, bands at 5 k-points) to 40 s (3×3×3 k-mesh, bands at 80 k-points) on 4 vCPUs, summing to 88 s.", "Our DFT code, HSE06 single point (12 atoms, 3×3×3 k-mesh): 2.4 min on 16 vCPUs (AMD EPYC).", "Our DFT code, r²SCAN DFPT Γ-point phonons, permittivity and Born charges with their ground state (12 atoms, 36 k-points, 180-point k-mesh for the density and further k-points of its own for the field's response): 11 s on one H100 GPU.", "pydefect, finite-size charge corrections, 13 runs: 2 to 3 s each on 4 vCPUs (AMD EPYC), summing to 35 s.", "Its runs, timed or not, include those on the perfect crystal, and any on an element, but not those behind its hull of competing phases."]}}